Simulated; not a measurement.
{"formula": "CuGaS2", "space_group": "I-42d", "property": "the electronic and static permittivities, Born charges and optical vibrations at Γ", "method": {"name": "the dielectric response, starting from the crystal as relaxed in PBEsol", "program": "our DFT code", "run_in": "PBEsol", "as_run": ["Our DFT code calculated the response to a field and the vibrations at Γ by perturbation theory in PBEsol, for the relaxed crystal. The k-mesh may be coarse for the vibrations. It wasn't refined further, since a small error in their forces would change the static permittivity by under 4%."], "by_quantity": ["birefringence: PBEsol, of the electrons alone, at long wavelengths; in size", "refractive index: PBEsol, of the electrons alone, at long wavelengths"], "in_general": "Perturbation theory gives the electronic permittivity and, except in most magnets, the Born charges. Where it can't take the ground state's functional, another stands in. Harmonic vibrations give the ions' part. Against measurements, r²SCAN's electronic permittivity was typically 5% off (HSE06's 2%), at worst 31% high or 66% low, and the top frequency 3%. Across 120 crystals, r²SCAN's static permittivity was typically 4% off below 20, and 21% above. Our DFT code gives the electrons' response and force constants. A repeat uses VASP. Our own scripts take slopes where runs give only forces or Berry phases, impose symmetry and sum rules, find the modes, and apply Gonze and Lee's formulas.", "caveats": ["In our tests r²SCAN's ε∞ was 7% above measurement in GaAs, but 29% in Cu₂O, whose band edge has d states."]}, "caution": "Some of these results are doubtful; see the notes after them.", "structure": {"cell": {"a": 5.28, "c": 10.483}, "sites": [["Cu", "4a", 0, 0, 0], ["Ga", "4b", 0, 0, 0.5], ["S", "8d", 0.2454, 0.25, 0.125]], "relaxed_in": "PBEsol", "starting_structure": "a measured one from the Crystallography Open Database"}, "values": {"electronic_permittivity": 8.85, "static_permittivity": 11.2, "refractive_index": 2.975, "birefringence": 0.002, "lowest_optical_vibration_at_Γ_in_cm⁻¹": 84, "highest_vibration_at_Γ_without_the_longitudinal_shift_in_cm⁻¹": 356, "highest_vibration_at_Γ_with_the_longitudinal_shift_in_cm⁻¹": 381}, "notes_on_the_results": {"notes": ["Our DFT code calculated the response to a field and the vibrations at Γ by perturbation theory in PBEsol, for the relaxed crystal. The k-mesh may be coarse for the vibrations. It wasn't refined further, since a small error in their forces would change the static permittivity by under 4%.", "Electronic permittivity ε∞, with the ions held: 8.85 in the plane of a and b and 8.86 along c, with a mean of 8.85. Well below the gap and above the vibrations, the mean gives a refractive index of 2.975, and the birefringence is 0.002, with the higher index for a field along c. In PBEsol, whose gaps are usually too narrow, the least direct gap is only 0.80 eV, so the index and the figures that follow from it may be too large. In our tests r²SCAN's ε∞ was 7% above measurement in GaAs, but 29% in Cu₂O, whose band edge has d states.", "Born charges in e, as means over directions: Cu +0.62, Ga +2.73, S −1.67 (principal values −2.62, −1.42 and −0.97).", "Static permittivity, with the ions free and the cell held: 10.9 in the plane of a and b and 11.7 along c, with a mean of 11.2. Of the 2.30 that the ions add to the mean, 0.68 comes from the vibration at 329 cm⁻¹ (kinetic energy 70% S and 28% Ga), 0.49 from that at 280 cm⁻¹ (76% S and 17% Cu) and 0.47 from that at 268 cm⁻¹ (72% S and 19% Cu). The lowest vibration that adds 0.1 or more is at 101 cm⁻¹ (48% Cu, 40% Ga and 13% S), and adds 0.12. The polar vibrations' mean frequency, weighted by what each adds and taken over inverse squares, is 254 cm⁻¹.", "Optical vibrations at Γ, without the longitudinal shift, in cm⁻¹: 84* (×2), 101*, 110, 118* (×2), 174* (×2), 198, 268*, 280* (×2), 305, 310, 329* (×2), 340, 348* (×2), 354, 356*. Those marked * are infrared-active. The lowest one's kinetic energy is 71% Cu, 17% S and 12% Ga, and the highest one's 83% S and 16% Ga. With the field that a long polar wave brings, the highest frequency in any direction is 381 cm⁻¹, and that vibration's kinetic energy is 78% S and 22% Ga."], "on_the_method": {"caveats": ["In PBEsol, whose gaps are usually too narrow, the least direct gap is only 0.80 eV, so the index and the figures that follow from it may be too large."]}}, "run_times": {"this_calculation": ["Our DFT code, PBEsol DFPT Γ-point phonons, permittivity and Born charges with their ground state (8 atoms, 147 k-points, 1,200-point non-uniform k-mesh for the field's response in a reduced basis): 7.8 min on 16 vCPUs (Intel Xeon)."]}}